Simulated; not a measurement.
{"formula": "Na4HgP2", "space_group": "R-3m", "property": "point defect", "of": {"defect": "Na on Hg's site"}, "method": {"name": "r²SCAN+rVV10 supercell at one k-point, searched from several starting structures in PBEsol, corrected for its size, and set against HSE06's band edges", "program": "VASP 6.6.1, with our DFT code for the band edges and the permittivity, and pydefect 0.10.1 for the correction", "known_error": "This sort of defect wasn't checked systematically, but donors' levels deeper than 0.1 eV were 0.4 eV from measured ones on average, and anion vacancies' 0.6 eV, and localised holes were up to 0.8 eV too deep; formation energies were 0.5 eV off for Schottky and Frenkel pairs, nearly all in halides, and a like calculation of neutral oxygen vacancies was 0.8 eV off."}, "notes": ["Charges from +1 to −1 were calculated, in a supercell of 56 atoms whose images lie 9.9 Å apart. There, at one mean-value k-point, away from Γ, VASP relaxed six defect structures with PBEsol, and then, with r²SCAN+rVV10, the best at each charge that the defect held. A relaxation stops, often at its first step in the second functional, once it is predicted to gain under 4 meV more in the first or 8 meV in the second, and that gain is counted. One that runs out of steps may have up to 50 meV left. The size correction (after Kumagai and Oba) uses a static permittivity of 6.9 to 11.9 by axis.", "Only the nearest neighbours are listed, so longer bonds may be left out.", "The remaining notes are on the crystal's structure and ground state.", "Without spin–orbit coupling, a narrow gap in r²SCAN+rVV10 of a compound of Sb, Te, Hg or Tl can be too wide as well as too narrow."], "caution": "Some of these results are doubtful; see the notes after them.", "structure": {"cell": {"a": 4.949, "c": 25.442}, "sites": [["Na", "6c", 0, 0, 0.2066], ["Na", "6c", 0, 0, 0.4019], ["Hg", "3a", 0, 0, 0], ["P", "6c", 0, 0, 0.0937]], "relaxed_in": "r²SCAN+rVV10", "starting_structure": "a measured one from the Crystallography Open Database"}, "values": {"host_band_gap_eV": 1.58, "stable_charges": [0, -1], "further_charges_may_be_stable": true, "transition_levels": [{"charges": "0/-1", "above_valence_band_eV": 0.66, "below_conduction_band_eV": 0.92, "kind": "hole localised at the defect"}], "formation_energy_with_fermi_level_at_valence_band_top_eV": {"0": 1.34, "-1": 2.0}, "formation_energy_with_fermi_level_in_mid_gap_eV": 1.21, "growth_for_these_energies": {"favours_the_defect": "most", "chemical_potentials_from_elements_at_0_K_eV": {"Na": -0.41, "Hg": -0.26}, "in_equilibrium_with": ["solid Na₅P₄ (structure by analogy)", "solid Na₃P from the Materials Project"]}, "opposite_growth": {"chemical_potentials_from_elements_at_0_K_eV": {"Na": -0.48, "Hg": -0.16}, "in_equilibrium_with": ["solid NaHg₂ from the Materials Project", "solid Na₅P₄ (structure by analogy)"], "adds_to_formation_energy_eV": 0.17}, "unpaired_electrons": {"0": 1, "-1": 0}, "capture_of_a_carrier": {"charge_before": 0, "captures": "electron", "zero_phonon_line_eV": 0.92, "relaxation_energy_eV": 0.29, "mean_phonon_energy_meV": 27, "huang_rhys_factor": 10.8, "classical_barrier_to_nonradiative_capture_eV": 0.35, "emission_peak_if_radiative_eV": 0.63, "emission_width_at_300_K_eV": 0.3}}, "ground_state": {"method": "r²SCAN+rVV10", "program": "our DFT code", "energy_above_hull_meV_per_atom": 0, "magnetic_order": "none"}, "notes_on_the_results": {"notes": ["Aligned by the mean electrostatic potential, HSE06's valence-band top lies 0.25 eV below r²SCAN+rVV10's, and its conduction-band bottom 0.16 eV above r²SCAN+rVV10's, whose gap is 1.17 eV with the supercell's settings. These values leave out spin–orbit coupling, which narrows the ground state's gap by 0.06 eV. Unless it is said below, a deep level stays put while those edges move, so its depth changes by that edge's shift.", "At the level (0/−1) the hole is localised on a single P (one with 8 Na neighbours). Its energy is taken from the orbital that it empties, in the distorted cell with that orbital filled, since r²SCAN would spread it out, and moves with the valence-band top from r²SCAN to HSE06. It isn't known whether the defect can turn positive, since no starting structure put a second hole into the first one's distortion.", "At a charge of −1, it has 2 P at 2.59 Å, where Hg had 2 P at 2.38 Å. At a charge of 0 the defect has the localised hole. 53% of its orbital is on one P, with 22% in all on two more P, up to 4.9 Å away. The first P's 8 bonds to Na, of 2.59 to 2.89 Å, lengthen by between 0.02 and 0.11 Å.", "At a charge of 0 the defect can capture an electron from the conduction-band bottom, which frees 0.92 eV. The atoms then move, by 1.8 amu^½ Å in mass-weighted distance, and give 0.29 eV to phonons, so the emission peaks at 0.63 eV. Of that relaxation, 0.15 eV is the correction for the cell's size, mostly for the ions' polarisation beyond it. The motion and its forces are only those within the cell. By the forces that set off that motion, the phonons' mean energy is 27 meV, and so the Huang–Rhys factor is 11. That makes the band 0.21 eV wide at half its height in the cold, and 0.30 eV at 300 K. The two states' parabolas cross 0.35 eV up, which is the classical barrier to capture without light. Any error in HSE06's gap passes into these energies. Stiff modes rule the phonons' mean energy, so the Huang–Rhys factor is a lower bound. In our tests in GaN, this method's emission peaks were 0.15 to 0.9 eV too low."]}, "run_times": {"this_property": ["Our DFT code, r²SCAN single point, 2 runs (7 atoms): 5 s (50 k-points) and 8 s (256 k-points) on 4 vCPUs (AMD EPYC).", "Our DFT code, r²SCAN single point with band energies, 4 runs (7 atoms, 50 k-points): from 6 s (bands at 19 k-points) to 8 s (bands at 56 k-points) on 4 vCPUs (AMD EPYC), summing to 28 s.", "Our DFT code, HSE06 single point with band energies (7 atoms, 108 k-points, bands at 3 k-points): 36 s on 16 vCPUs (Intel Xeon).", "Our DFT code, r²SCAN single point with band energies (7 atoms, 108 k-points, bands at 4 k-points): 7 s on 4 vCPUs (Intel Xeon).", "Our DFT code, r²SCAN DFPT Γ-point phonons, permittivity and Born charges with their ground state (7 atoms, 108 k-points, further k-points of its own for the field's response): 50 s on 16 vCPUs (Intel Xeon).", "pydefect, finite-size charge corrections, 9 runs: 2 to 3 s each on 4 vCPUs (AMD EPYC), summing to 22 s.", "Its runs, timed or not, include those on the perfect crystal, and any on an element, but not those behind its hull of competing phases."]}}